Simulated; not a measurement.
{"formula": "CH6Cl6N3Sb", "space_group": "P2_1/c", "property": "orbital make-up of the electronic states", "method": {"name": "r²SCAN+rVV10, with Löwdin's projections of the states", "program": "our DFT code", "known_error": "In our tests on 61 crystals, our DFT code and VASP agreed within 0.05 eV on a centre and 1 point on a share nine times in ten, but another choice of orbitals often changes a share by 10 to 60% of itself, and typically moves a centre by 0.1 eV, or by 0.3 for an early metal's d and 0.7 for a metal's p."}, "notes": ["Our DFT code projects the states on free atoms' orbitals, made orthogonal by Löwdin's method, and our own script averages over energy, so counts and shares are approximate.", "A shell's centre is the mean energy of the middle 80% of its filled states, over all its element's atoms, and its marks are the means around their 10% and 90% points. Its count includes its share of the bonds, so a formally empty shell has one too.", "What a shell has below the lowest energy that is counted, as in the 2s bands of N, O and F, is left out, so its count can be short.", "Energies are from the valence-band top, and states are counted down to −12 eV, or −17 for Sb 5s. A shell may have gaps between its marks, so its centre is a mean and needn't be a level. Weight in a distant band can pull a mark far out, and the centre too.", "The shares of the highest filled and the lowest empty state are means over any states that are degenerate with them. Those within 0.3 eV can differ, since a flatter band nearby can outweigh that state.", "The rest of the states lies in shells that aren't named, such as most elements' outer s, or in no orbital, as between the atoms.", "These states are calculated without spin–orbit coupling, which would split Sb 5p.", "The remaining notes are on the crystal's structure and ground state.", "In a crystal of molecules, the gap in r²SCAN+rVV10 was typically 35 to 45% narrower than by G₀W₀ in our tests."], "caution": "The crystal's structure or ground state is in some doubt; see the notes after the results.", "values": {"filled_shells": {"Sb 5s": {"electrons_per_atom": 1.3, "centre_eV": -10.35, "lower_mark_eV": -15.6, "upper_mark_eV": -8.0}, "Sb 5p": {"electrons_per_atom": 1.4, "centre_eV": -4.16, "lower_mark_eV": -4.4, "upper_mark_eV": -3.9}, "C 2p": {"electrons_per_atom": 1.8, "centre_eV": -5.9, "lower_mark_eV": -8.4, "upper_mark_eV": -4.1}, "N 2p": {"electrons_per_atom": 4.2, "centre_eV": -4.7, "lower_mark_eV": -9.1, "upper_mark_eV": -0.1}, "H 1s": {"electrons_per_atom": 0.5, "centre_eV": -7.02, "lower_mark_eV": -9.9, "upper_mark_eV": -5.5}, "Cl 3p": {"electrons_per_atom": 5.4, "centre_eV": -1.61, "lower_mark_eV": -3.9, "upper_mark_eV": -0.6}}, "shares_within_0.3_eV_of_the_valence_band_top_percent": {"N 2p": 82, "Cl 3p": 16, "the rest": 1}, "shares_within_0.3_eV_of_the_conduction_band_bottom_percent": {"Cl 3p": 62, "Sb 5s": 34, "the rest": 4}, "shares_of_the_highest_filled_state_percent": {"N 2p": 80, "Cl 3p": 18, "the rest": 1}, "shares_of_the_lowest_empty_state_percent": {"Cl 3p": 59, "Sb 5s": 35, "H 1s": 1, "the rest": 5}}, "structure": {"cell": {"a": 12.601, "b": 7.991, "c": 11.46, "beta": 105.17}, "sites": [["Sb", "2a", 0, 0, 0], ["Sb", "2d", 0.5, 0, 0.5], ["C", "4e", 0.2387, 0.0227, 0.7267], ["N", "4e", 0.1358, 0.5158, 0.1676], ["N", "4e", 0.2794, 0.1712, 0.7098], ["N", "4e", 0.3004, 0.5868, 0.3018], ["H", "4e", 0.0822, 0.0761, 0.6319], ["H", "4e", 0.1046, 0.628, 0.1815], ["H", "4e", 0.2403, 0.2561, 0.1398], ["H", "4e", 0.2684, 0.6935, 0.3248], ["H", "4e", 0.3556, 0.2051, 0.7568], ["H", "4e", 0.3824, 0.571, 0.3316], ["Cl", "4e", 0.0688, 0.7233, 0.4012], ["Cl", "4e", 0.1121, 0.1993, 0.9309], ["Cl", "4e", 0.1449, 0.5443, 0.6788], ["Cl", "4e", 0.3158, 0.5822, 0.9871], ["Cl", "4e", 0.4578, -0.0018, 0.2831], ["Cl", "4e", 0.4472, 0.2108, 0.9979]], "relaxed_in": "r²SCAN+rVV10", "starting_structure": "a calculated one from the Materials Project"}, "ground_state": {"method": "r²SCAN+rVV10", "program": "our DFT code", "energy_above_hull_meV_per_atom": 37, "magnetic_order": "none"}, "notes_on_the_results": {"notes": ["The remaining notes are on the crystal's structure and ground state.", "The crystal's relaxation moved far from the starting structure."]}, "run_times": {"this_property": ["Our DFT code, r²SCAN+rVV10 single point with density of states (68 atoms, 36 k-points, 175-point k-mesh for the density of states): 4.5 min on 16 vCPUs (Intel Xeon)."]}}